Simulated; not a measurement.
{"property": "binding energies and charge levels of a defect pair", "host": "hafnon, HfSiO₄", "formula": "HfSiO4", "space_group": "I4_1/amd", "defect": "Al on a site of Si next to Ti on a site of Hf", "symbol": "Al_Si–Ti_Hf", "method": "The defects' values and the gaps are calculated by DFT, and not measured. The main ones are the hybrid HSE06's, with PBE0's and r²SCAN's beside them where those were obtained. The program is the DFT code, a plane-wave PAW code, at 420 eV, with one mean-value k-point in each supercell. In every functional the cell is held at r²SCAN's lattice, and the host's sites and the distances between them are r²SCAN's. At each charge r²SCAN relaxed many starts in the small cell (sites, bonds made or broken, spins and random moves), and the best of those in the main cell. HSE06 then relaxed the best few at the charges that might be stable, with further starts where a carrier might settle on one atom. PBE0, whose gap is wider, relaxed HSE06's lowest states again. Charged cells have Kumagai and Oba's correction (Phys. Rev. B 89, 195205), by our own code, with the static permittivity. Band edges are the perfect crystal's in the same functional, a hybrid's from a coarse mesh plus r²SCAN's change to a fine one, and they aren't shifted to the measured gap. As a check of the size, r²SCAN's lowest structures were relaxed again in the large cell. There is no spin–orbit coupling, dispersion term or vibrational energy. Each run's spin is collinear and fixed. Open shells with no net spin were tried only on dangling bonds in a covalent crystal, or where some moments had turned over by themselves. Holes on separate anions were mostly tried only with parallel spins, so their net spin is undecided.", "known_error": "Against 60 measured levels of pairs, most of them in Si and none a deep one in an oxide, this method's HSE06 missed by 0.09 eV on average and by at most 0.42, so close levels or spins may be in the wrong order, and 14 of the 60 came out metastable or at or beyond a band's edge. Against 18 measured binding energies HSE06 missed by 0.21 eV on average and by at most 0.74, nearly always binding too strongly. Other functionals' values weren't checked against measurements. Levels in wide-gap oxides and nitrides are probably less sure, since they move with the share of exact exchange. The large cell moved about 95% of r²SCAN's levels and bindings by 0.09 eV or less, though it tends to move a layered host's further. Searching 61 defects again, with three times the random moves, found a lower state in HSE06 for 5 of them, by 0.2 to 0.5 eV, and at 7 of 183 stable charges.", "definitions": "The two parts are nearest neighbours of their kinds of site, and an interstitial lies beside its partner or on an atom beside it. A binding energy is the separate parts' energy less the pair's, so it's positive where they attract. At a fixed charge the parts share it in the cheapest way that their counted states allow, which may leave a hole (h⁺) or an electron (e⁻) to the crystal. At a given Fermi level each has its own stable charge, and electrons come and go at that level. A neutral defect is the lowest of its neutral state and its charged ones with their carriers given to the crystal, at the band's edge or self-trapped. Each charge has the lowest sites, shape and spin that were found for it, so a level may join states on unlike sites. Levels are thermodynamic. Stable charges, structures and unlabelled values are HSE06's. A level at or just beyond an edge is of a localised state, and may lie inside the real gap, above all where HSE06's is too narrow. Another functional's values are for the same charges, from its own valence band, and may lie outside its own gap. They're left out where no such state was obtained in it, or its lowest isn't counted. A state isn't counted if a carrier has over 30% of its weight spread on the far half of the atoms, so shallow, hydrogen-like levels are missing, and such a donor or acceptor shows as charged across the gap. Nor is one in which the host breaks down at an extreme charge, by joining its anions with more holes than the parts bring or by further atoms leaving their sites, though most that have a milder charge's shape do count, as do most pairs with v_O at +2. Such states weren't searched in full. A state's energy is its cell's less the perfect cell's, with its electrons exchanged at the valence band's top and no reservoir for its atoms. Its nearest atoms are in Å from its middle. An atom's moment is the spin in its share of the cell, which can be a neighbour's dangling bond's. A small v is a vacancy.", "notes_with_values_in_HSE06_unless_they_name_another_method": ["Some of these results are doubtful; see the notes after them."], "band_gap_eV": {"HSE06": 7.24, "PBE0": 8.02, "r2SCAN": 6.0}, "binding_energies": {"at_fixed_charge": [{"reaction": "Al_Si(+1) + Ti_Hf(+1) → Al_Si–Ti_Hf(+2)", "doubt": "Undecided, since in HSE06 it would move by -1.6 eV with the rearranged states that aren't counted.", "binding_eV": {"HSE06": 0.35, "PBE0": 0.35}}, {"reaction": "Al_Si(+1) + Ti_Hf(0) → Al_Si–Ti_Hf(+1)", "binding_eV": {"HSE06": 0.35, "PBE0": 0.35}}, {"reaction": "Al_Si(0) + Ti_Hf(0) → Al_Si–Ti_Hf(0)", "binding_eV": {"HSE06": 0.24, "PBE0": 0.25, "r2SCAN": 0.16, "r2SCAN_in_the_large_cell": 0.15}}, {"reaction": "Al_Si(-1) + Ti_Hf(0) → Al_Si–Ti_Hf(-1)", "binding_eV": {"HSE06": 0.19, "PBE0": 0.19, "r2SCAN": 0.17, "r2SCAN_in_the_large_cell": 0.16}}, {"reaction": "Al_Si(-1) + Ti_Hf(-1) → Al_Si–Ti_Hf(-2)", "binding_eV": {"HSE06": -0.35, "PBE0": -0.35, "r2SCAN": -0.35, "r2SCAN_in_the_large_cell": -0.36}}, {"reaction": "Al_Si(-1) + Ti_Hf(-2) → Al_Si–Ti_Hf(-3)", "binding_eV": {"HSE06": -0.75, "PBE0": -0.76, "r2SCAN": -0.71, "r2SCAN_in_the_large_cell": -0.71}}], "by_fermi_level_in_HSE06": [{"fermi_level": "the valence band's top", "reaction": "Al_Si(+1) + Ti_Hf(+1) → Al_Si–Ti_Hf(+2)", "doubt": "Undecided, since in HSE06 it would move by -1.7 eV with the rearranged states that aren't counted.", "binding_eV": {"HSE06": 0.35}}, {"fermi_level": "mid-gap", "reaction": "Al_Si(-1) + Ti_Hf(0) → Al_Si–Ti_Hf(-1)", "binding_eV": {"HSE06": 0.19}}, {"fermi_level": "the conduction band's bottom", "reaction": "Al_Si(-1) + Ti_Hf(-2) → Al_Si–Ti_Hf(-3)", "binding_eV": {"HSE06": -0.75}}], "between_neutral_defects_in_HSE06": {"binding_eV": {"HSE06": 0.24}, "with_their_carriers_in_the_crystal": []}, "further_apart_in_r2SCAN": {"charge": -1, "about": "Some pairings beyond nearest neighbours, on the nearest pair's kinds of site, each relaxed once at its spin, with no search. A negative energy means that it's bound more strongly.", "pairings": [{"sites_apart_Å": 4.65, "energy_above_the_nearest_pair_eV": {"r2SCAN": 0.17}}]}}, "stable_charges_in_HSE06": [2, 1, 0, -1, -2, -3], "charge_transition_levels": [{"transition": "(+2/+1)", "above_valence_band_eV": {"HSE06": 0.1, "PBE0": 0.48}, "below_conduction_band_in_HSE06_eV": 7.14}, {"transition": "(+1/0)", "above_valence_band_eV": {"HSE06": 0.3, "PBE0": 0.68}, "below_conduction_band_in_HSE06_eV": 6.94}, {"transition": "(0/-1)", "above_valence_band_eV": {"HSE06": 0.7, "PBE0": 1.09, "r2SCAN": 0.13, "r2SCAN_in_the_large_cell": 0.16}, "below_conduction_band_in_HSE06_eV": 6.54}, {"transition": "(-1/-2)", "above_valence_band_eV": {"HSE06": 4.33, "PBE0": 4.72, "r2SCAN": 3.94, "r2SCAN_in_the_large_cell": 3.94}, "below_conduction_band_in_HSE06_eV": 2.91}, {"transition": "(-2/-3)", "above_valence_band_eV": {"HSE06": 6.77, "PBE0": 7.17, "r2SCAN": 5.95, "r2SCAN_in_the_large_cell": 5.94}, "below_conduction_band_in_HSE06_eV": 0.47}], "parts_alone": {"Al_Si": {"stable_charges_in_HSE06": [1, 0, -1], "charge_transition_levels": [{"transition": "(+1/0)", "above_valence_band_eV": {"HSE06": 0.19, "PBE0": 0.58}, "below_conduction_band_in_HSE06_eV": 7.05}, {"transition": "(0/-1)", "above_valence_band_eV": {"HSE06": 0.64, "PBE0": 1.03, "r2SCAN": 0.15, "r2SCAN_in_the_large_cell": 0.17}, "below_conduction_band_in_HSE06_eV": 6.6}]}, "Ti_Hf": {"stable_charges_in_HSE06": [1, 0, -1, -2], "charge_transition_levels": [{"transition": "(+1/0)", "above_valence_band_eV": {"HSE06": 0.1, "PBE0": 0.48}, "below_conduction_band_in_HSE06_eV": 7.14}, {"transition": "(0/-1)", "above_valence_band_eV": {"HSE06": 3.79, "PBE0": 4.17, "r2SCAN": 3.42, "r2SCAN_in_the_large_cell": 3.42}, "below_conduction_band_in_HSE06_eV": 3.45}, {"transition": "(-1/-2)", "above_valence_band_eV": {"HSE06": 6.37, "PBE0": 6.77, "r2SCAN": 5.59, "r2SCAN_in_the_large_cell": 5.59}, "below_conduction_band_in_HSE06_eV": 0.87}]}}, "states": [{"method": "HSE06", "charge": 2, "stable_for_fermi_levels_eV": [0.0, 0.1], "net_spin_μB": 3, "structure": "One Al lies on a 4-fold site of Si, with 4 O at 1.69 to 1.80 Å. One Ti lies 0.30 Å from an 8-fold site of Hf, with 7 O at 1.93 to 2.31 Å. Those two atoms are 3.75 Å apart. Its largest moments, in μB, are 0.85 on O, 0.70 on O, 0.62 on O, 0.35 on O and 0.27 on O.", "energy_eV": {"HSE06": 13326.46}, "of_which_Kumagai_Oba_correction_eV": 0.242, "nearest_atoms": ["Al 1.67 0.04 0.84", "Ti -1.67 -0.04 -0.84", "O 1.78 1.15 2.11", "O 2.87 -0.11 -0.36", "O 0.05 -0.15 0.10", "O 1.76 -1.37 1.97", "O -3.50 -0.12 -0.22", "O -1.55 1.89 -1.06", "O -2.68 -0.11 -2.54", "O -1.53 -2.10 -0.99", "O -0.29 -0.11 -2.46", "O -1.46 0.94 1.23", "Si -1.44 -0.13 -3.61", "O -1.70 -1.54 1.59", "O -2.66 -3.33 2.77"], "next_state_found": {"method": "HSE06", "higher_by_eV": {"HSE06": 0.02}, "net_spin_μB": 3, "structure": "One Al lies on a 4-fold site of Si, with 4 O at 1.69 to 1.81 Å. One Ti lies 0.32 Å from an 8-fold site of Hf, with 8 O at 1.90 to 2.67 Å. Those two atoms are 3.76 Å apart. Its largest moments, in μB, are 0.85 on O, 0.75 on O, 0.67 on O and 0.45 on O."}}, {"method": "HSE06", "charge": 1, "stable_for_fermi_levels_eV": [0.1, 0.3], "net_spin_μB": 2, "structure": "One Al lies on a 4-fold site of Si, with 4 O at 1.68 to 1.80 Å. One Ti lies on an 8-fold site of Hf, with 8 O at 1.94 to 2.35 Å. Those two atoms are 3.70 Å apart. Its largest moments, in μB, are 0.84 on O, 0.64 on O and 0.33 on O.", "energy_eV": {"HSE06": 13326.559}, "of_which_Kumagai_Oba_correction_eV": -0.003, "nearest_atoms": ["Al 1.68 0.10 0.77", "Ti -1.68 -0.10 -0.77", "O 1.78 1.20 2.05", "O 2.87 -0.07 -0.43", "O 0.13 0.08 -0.07", "O 1.73 -1.32 1.88", "O -3.55 -0.06 -0.28", "O -1.55 -2.07 -1.13", "O -1.60 1.92 -1.11", "O -2.71 -0.09 -2.56", "O -0.30 -0.09 -2.54", "O -1.44 1.07 1.18", "O -1.65 -1.35 1.22", "Si -1.49 -0.10 -3.64"], "next_state_found": {"method": "HSE06", "higher_by_eV": {"HSE06": 0.02}, "net_spin_μB": 2, "structure": "One Al lies on a 4-fold site of Si, with 4 O at 1.71 to 1.85 Å. One Ti lies on an 8-fold site of Hf, with 7 O at 1.94 to 2.29 Å. Those two atoms are 3.81 Å apart. Its largest moments, in μB, are 0.78 on O, 0.68 on O and 0.27 on O."}}, {"method": "HSE06", "charge": 0, "stable_for_fermi_levels_eV": [0.3, 0.7], "net_spin_μB": 1, "structure": "One Al lies on a 4-fold site of Si, with 4 O at 1.70 to 1.83 Å. One Ti lies on an 8-fold site of Hf, with 8 O at 1.93 to 2.30 Å. Those two atoms are 3.86 Å apart. Its largest moments, in μB, are 0.87 on O.", "energy_eV": {"HSE06": 13326.86}, "of_which_Kumagai_Oba_correction_eV": 0, "nearest_atoms": ["Al 1.76 0.00 0.79", "Ti -1.76 0.00 -0.79", "O 1.68 1.26 1.93", "O 1.69 -1.26 1.93", "O 2.89 0.00 -0.47", "O 0.31 0.00 -0.34", "O -3.63 0.01 -0.33", "O -1.61 1.97 -1.18", "O -1.61 -1.97 -1.18", "O -2.80 0.00 -2.61", "O -1.62 -1.19 1.11", "O -1.62 1.20 1.11", "O -0.39 0.00 -2.64", "Si -1.59 0.00 -3.71", "Hf 1.68 0.00 3.73"], "next_state_found": {"method": "HSE06", "higher_by_eV": {"HSE06": 0.06}, "net_spin_μB": 1, "structure": "One Al lies on a 4-fold site of Si, with 4 O at 1.70 to 1.82 Å. One Ti lies on an 8-fold site of Hf, with 8 O at 1.88 to 2.30 Å. Those two atoms are 3.49 Å apart. Its largest moments, in μB, are 0.84 on O."}}, {"method": "HSE06", "charge": -1, "stable_for_fermi_levels_eV": [0.7, 4.33], "net_spin_μB": 0, "structure": "One Al lies on a 4-fold site of Si, with 4 O at 1.72 to 1.75 Å. One Ti lies on an 8-fold site of Hf, with 8 O at 1.86 to 2.29 Å. Those two atoms are 3.50 Å apart.", "energy_eV": {"HSE06": 13327.555}, "of_which_Kumagai_Oba_correction_eV": 0.255, "nearest_atoms": ["Al 1.57 0.00 0.77", "Ti -1.57 0.00 -0.77", "O 1.62 1.25 1.95", "O 1.62 -1.25 1.95", "O 2.83 0.00 -0.42", "O 0.25 0.00 -0.39", "O -1.65 2.00 -1.15", "O -1.65 -2.00 -1.15", "O -3.64 0.01 -0.31", "O -0.45 0.00 -2.65", "O -2.85 0.00 -2.63", "O -1.64 -1.21 1.17", "O -1.64 1.21 1.17", "Si -1.66 0.00 -3.71"], "next_state_found": {"method": "HSE06", "higher_by_eV": {"HSE06": 0.14}, "net_spin_μB": 0, "structure": "One Al lies on a 4-fold site of Si, with 4 O at 1.72 to 1.73 Å. One Ti lies on an 8-fold site of Hf, with 8 O at 2.05 to 2.32 Å. Those two atoms are 2.89 Å apart."}}, {"method": "HSE06", "charge": -2, "stable_for_fermi_levels_eV": [4.33, 6.77], "net_spin_μB": 1, "structure": "One Al lies on a 4-fold site of Si, with 4 O at 1.73 to 1.74 Å. One Ti lies on an 8-fold site of Hf, with 8 O at 1.95 to 2.59 Å. Those two atoms are 3.56 Å apart. Its largest moments, in μB, are 0.92 on Ti.", "energy_eV": {"HSE06": 13331.887}, "of_which_Kumagai_Oba_correction_eV": 0.777, "nearest_atoms": ["Al 1.57 0.00 0.84", "Ti -1.57 0.00 -0.84", "O 1.62 -1.25 2.04", "O 1.62 1.25 2.04", "O 0.33 0.00 -0.37", "O 2.86 0.00 -0.31", "O -1.66 -2.09 -1.03", "O -1.66 2.08 -1.02", "O -2.85 0.00 -2.60", "O -0.40 0.00 -2.68", "O -3.67 0.00 -0.26", "O -1.62 -1.27 1.40", "O -1.62 1.28 1.41", "Si -1.64 0.00 -3.67", "Hf 1.62 0.00 -2.11"], "next_state_found": {"method": "HSE06", "higher_by_eV": {"HSE06": 0.05}, "net_spin_μB": 1, "structure": "One Al lies on a 4-fold site of Si, with 4 O at 1.71 to 1.73 Å. One Ti lies on an 8-fold site of Hf, with 8 O at 2.02 to 2.34 Å. Those two atoms are 3.56 Å apart. Its largest moments, in μB, are 0.91 on Ti."}}, {"method": "HSE06", "charge": -3, "stable_for_fermi_levels_eV": [6.77, 7.24], "net_spin_μB": 2, "structure": "One Al lies on a 4-fold site of Si, with 4 O at 1.70 to 1.74 Å. One Ti lies on an 8-fold site of Hf, with 7 O at 2.11 to 2.43 Å. Those two atoms are 3.63 Å apart. Its largest moments, in μB, are 1.72 on Ti.", "energy_eV": {"HSE06": 13338.661}, "of_which_Kumagai_Oba_correction_eV": 1.589, "nearest_atoms": ["Al 1.62 0.05 0.82", "Ti -1.62 -0.05 -0.82", "O 0.44 0.06 -0.40", "O 2.93 0.04 -0.31", "O 1.64 -1.21 2.02", "O 1.63 1.30 2.03", "O -1.65 -2.15 -1.05", "O -3.76 0.05 -0.28", "O -1.64 2.18 -1.02", "O -2.91 0.05 -2.71", "O -0.37 0.04 -2.76", "O -1.63 -1.18 1.33", "O -1.64 1.40 1.50", "Si -1.65 0.04 -3.69", "Hf 1.59 0.05 -2.09"], "next_state_found": {"method": "HSE06", "higher_by_eV": {"HSE06": 0.05}, "net_spin_μB": 2, "structure": "One Al lies on a 4-fold site of Si, with 4 O at 1.69 to 1.73 Å. One Ti lies on an 8-fold site of Hf, with 8 O at 2.06 to 2.70 Å. Those two atoms are 3.52 Å apart. Its largest moments, in μB, are 1.72 on Ti."}}, {"method": "HSE06", "charge": -4, "stable_for_fermi_levels_eV": null, "net_spin_μB": 1, "structure": "One Ti lies on an 8-fold site of Hf, with 7 O at 1.96 to 2.38 Å. One Al lies on a 4-fold site of Si, with 4 O at 1.72 to 1.73 Å. Those two atoms are 3.55 Å apart. Of the host's other atoms, these have drawn together: Si–Si from 3.61 to 2.30 Å. Of the host's other atoms, these have drawn apart: Si–O from 1.62 to 2.71 Å. Its largest moments, in μB, are 0.91 on Ti.", "energy_eV": {"HSE06": 13346.372}, "of_which_Kumagai_Oba_correction_eV": 2.39}, {"method": "HSE06", "charge": -5, "stable_for_fermi_levels_eV": null, "net_spin_μB": 2, "structure": "One Ti lies on an 8-fold site of Hf, with 7 O at 2.09 to 2.37 Å and 1 Si at 2.69 Å. One Al lies on a 4-fold site of Si, with 4 O at 1.70 to 1.73 Å. Those two atoms are 3.62 Å apart. Of the host's other atoms, these have drawn together: Si–Si from 3.61 to 2.31 Å. Of the host's other atoms, these have drawn apart: Si–O from 1.62 to 2.73 Å. Its largest moments, in μB, are 1.71 on Ti.", "energy_eV": {"HSE06": 13353.618}, "of_which_Kumagai_Oba_correction_eV": 3.683}], "search": {"charges_tried": [-7, -6, -5, -4, -3, -2, -1, 0, 1, 2], "r2SCAN_relaxations_in_the_small_cell": 584, "r2SCAN_relaxations_in_the_main_cell": 55, "HSE06_relaxations": 37}, "host_crystal": {"lattice": "relaxed in r²SCAN", "primitive_cell_Å": ["3.2908 3.2908 2.9857", "-3.2908 -3.2908 2.9857", "3.2908 -3.2908 -2.9857"], "atoms_Å": ["Hf 0.0000 -1.6454 0.7464", "Hf 3.2908 -1.6454 2.2393", "Si 3.2908 -1.6454 -0.7464", "Si 0.0000 -1.6454 3.7321", "O 3.2908 -2.8605 -1.8219", "O 0.0000 -0.4302 4.8076", "O 1.2151 -1.6454 2.6566", "O 2.0756 -1.6454 0.3291", "O 0.0000 -3.7210 1.1637", "O 3.2908 0.4302 1.8219", "O -1.2151 -1.6454 2.6566", "O 4.5059 -1.6454 0.3291"], "static_permittivity_in_r2SCAN_xx_yy_zz": [11.6, 11.6, 11.6], "supercells": {"small": {"atoms": 96, "nearest_image_Å": 11.1}, "main": {"atoms": 180, "nearest_image_Å": 13.7, "matrix": [[3, 1, 1], [-1, 0, 2], [-2, -3, -2]], "k_point": [0.23, -0.23, 0.25]}, "large": {"atoms": 360, "nearest_image_Å": 15.9}}}, "notes_on_the_results": {"notes_with_values_in_HSE06_unless_they_name_another_method": ["Al_Si(-5) has a state in which atoms of the host have left their sites to take the further electrons, which isn't counted. It would lie under the more positive charges for a Fermi level above 7.18 eV.", "Al_Si(-4) has a state in which atoms of the host have left their sites to take the further electrons, which isn't counted. It would lie under the more positive charges for a Fermi level above 7.15 eV.", "Al_Si(+2) has a state in which atoms of the host have joined or left their sites to take the further holes, which isn't counted. It would lie under the less positive charges for a Fermi level below 0.84 eV."]}, "run_times": ["search of many r²SCAN relaxations, four at a time, in the small cell, 12 runs (96 atoms): 1,102 to 5,298 s each on 16 vCPUs (AMD EPYC).", "r²SCAN relaxation, in the main cell, 57 runs: 76 to 866 s each on 8 vCPUs (AMD EPYC, Intel Xeon).", "HSE06 band edges, in the primitive cell (12 atoms): 20 s on 32 vCPUs (AMD EPYC).", "r²SCAN band edges, in the primitive cell, 2 runs (12 atoms): 6 to 15 s each on 32 vCPUs (AMD EPYC).", "HSE06 relaxation, in the main cell, 38 runs: 7 to 63 s each on one H100.", "r²SCAN relaxation, in the large cell, 5 runs: 5 to 18 s each on one H100.", "PBE0 relaxation, in the main cell, 7 runs: 7 to 18 s each on one H100.", "PBE0 band edges, in the primitive cell (12 atoms): 15 s on 32 vCPUs (AMD EPYC)."]}